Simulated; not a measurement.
{"title": "La dissolved in Ti₂N", "series": ["Guests in Ti₂N, on the Ti site", "La in conducting nitrides, on a metal's site"], "method": "Plane-wave PAW DFT in our DFT code, in a neutral periodic cell of the ideal crystal, of fixed size, at 0 K, with no zero-point energy or spin–orbit coupling. The learned potentials PET-MAD-S 1.6 and PET-OMat-S 1.0 proposed starting structures, and give none of the values. r²SCAN relaxed them with quicker settings: a 2×2×2 k-mesh, a smearing of 0.2 eV, coarser grids, larger cores for a host's late metals, and plane waves that fade out around 390 eV. r²SCAN's energies are single points at those structures, on a 6×6×6 mesh (interpolated from a coarser one) with that cutoff at 510 eV and a search for lower electronic and magnetic states, and are extrapolated from a smearing of 0.1 eV to none. PBEsol, RPBE and optB86b-vdW gave single points on the coarse mesh, with spin only where r²SCAN has moments and with those structures stretched to each one's own lattice, and take r²SCAN's correction for the mesh.", "definitions": "A solution energy is that of putting one guest atom in the crystal, and is positive where that costs energy. The guest comes from double hexagonal close-packed La. A removed host atom goes to a reservoir at either of two limits. Each is where the host meets that pure element (hexagonal close-packed Ti; N₂ gas) or, if that comes first, where the other element's vacancies cost nothing. Each method has its own limits, which are named as in r²SCAN. These are outer bounds, which ignore antisites, the host's other compounds and any that the guest would form. A relaxation volume is by how much the defect would swell the crystal at a fixed shape (which the bulk modulus also assumes), from the cell's pressure. The strain energy is roughly what that swelling would take off the solution energy, and hasn't been taken off. A route's highest saddle includes the making of any vacancy, and so is its activation energy in equilibrium, along its easiest direction. Routes and sites that aren't listed aren't compared, and may be lower.", "known_errors": "These solution energies haven't been checked against measurements. In compounds, activation energies were on average 51% off the measured ones, and 9 of 10 were too high. That misses our mark for the values. In tests, a final mesh 1.6 times as dense moved 9 solution energies by 0.03 eV on average (0.9% of their size, and 0.06 eV at most). Cells of twice the size moved 15 solution energies by 0.05 eV on average (1.4% of their size, and 0.19 eV at most). VASP in our DFT code's place moved 9 solution energies by 0.01 eV on average (0.3% of their size, and 0.03 eV at most).", "doubts": ["Some of these results are doubtful; see the notes after them."], "host": {"name": "Ti₂N", "structure": "anti-rutile", "space_group": "P4_2/mnm (136)", "r²SCAN lattice constants, Å": [4.935, 4.935, 3.023], "r²SCAN bulk modulus, GPa": 217, "supercell": "96 sites, at least 11.57 Å from their images", "formation energy, eV per atom": {"r²SCAN": -1.47, "PBEsol": -1.47, "RPBE": -1.18, "optB86b-vdW": -1.45}, "r²SCAN chemical potentials, in eV from the pure elements'": {"Ti-rich": {"Ti": 0.0, "N": -4.4}, "N-rich": {"Ti": -2.2, "N": 0.0}}}, "sites": {"on the Ti site": {"solution energy, eV": {"against pure Ti": {"r²SCAN": 4.42, "PBEsol": 4.26, "RPBE": 4.01, "optB86b-vdW": 4.12}, "Ti-rich": {"r²SCAN": 4.42, "PBEsol": 4.26, "RPBE": 4.01, "optB86b-vdW": 4.12}, "N-rich": {"r²SCAN": 2.22, "PBEsol": 2.05, "RPBE": 2.24, "optB86b-vdW": 1.94}}, "agreement": "r²SCAN, PBEsol, RPBE and optB86b-vdW put its value against pure Ti from 4.01 to 4.42 eV, a spread of 9% of r²SCAN's value.", "in r²SCAN": {"guest's nearest atoms' distances, Å": {"N": [2.29, 2.35, 2.35]}, "guest's moment, μB": 0.0, "relaxation volume, Å³": 15.6, "those distances in the perfect crystal, Å": {"N": [2.07, 2.07, 2.07]}, "guest's distance from the site, Å": 0.1, "largest move of a host atom, Å": 0.32, "strain energy of the fixed cell, eV": 0.14, "atoms around the guest (x y z from it, Å)": "N -1.62 -1.62 0.00; N 1.19 1.19 1.64; N 1.19 1.19 -1.64; Ti -2.53 -0.50 1.52; Ti -2.53 -0.50 -1.52; Ti -0.50 -2.54 1.52; Ti -0.50 -2.54 -1.52; Ti 2.13 2.13 0.00; Ti -0.32 2.61 1.55; Ti -0.32 2.61 -1.55; Ti 2.61 -0.33 -1.55; Ti 2.61 -0.33 1.55; Ti 0.09 0.09 3.08; Ti 0.09 0.09 -3.08"}}}, "compared": {"Ti-rich": {"each route's highest saddle over the guest on its lowest site, eV": {"by Ti vacancies": {"r²SCAN": 5.51, "PBEsol": 5.66, "RPBE": 5.08, "optB86b-vdW": 5.42}}}, "N-rich": {"each route's highest saddle over the guest on its lowest site, or in a pair with a vacancy where that lies lower, eV": {"by Ti vacancies": {"r²SCAN": 3.53, "PBEsol": 3.54, "RPBE": 3.3, "optB86b-vdW": 3.43}}, "such a pair's depth under the lowest site, with its vacancy paid for and with no clusters, eV": {"on Ti sites": {"r²SCAN": 0.22, "PBEsol": 0.09, "RPBE": -0.15, "optB86b-vdW": 0.19}}}}, "notes_on_the_results": {"doubts": ["The route by Ti vacancies has doubts, which its own record lists."]}, "run_times": ["r²SCAN relaxation of the perfect supercell, in our DFT code (96 atoms): 59 s on 16 vCPUs (AMD EPYC).", "r²SCAN single points at the full cutoff, on the fine mesh with a search for lower electronic states, and on the coarse mesh, in our DFT code (96 atoms): 1,086 s on 16 vCPUs (Intel Xeon).", "single points in PBEsol, RPBE, optB86b-vdW, in our DFT code (96 atoms): 85 s on 8 vCPUs (AMD EPYC).", "relaxations of a reference crystal or molecule in each functional, in our DFT code, 8 runs (2 to 6 atoms): 7 to 43 s each on 8 vCPUs (AMD EPYC).", "a search for single sites' forms with the learned potential PET-MAD-S 1.6, which only proposes structures (96 atoms): 63 s on 4 vCPUs (Intel Xeon).", "r²SCAN relaxations of one site, in our DFT code (96 atoms): 70 s on 8 vCPUs (Intel Xeon 6975P-C).", "r²SCAN single points at the full cutoff, on the fine mesh with a search for lower electronic states, and on the coarse mesh, in our DFT code (96 atoms): 34 s on one H100.", "single points in PBEsol, RPBE, optB86b-vdW, in our DFT code (96 atoms): 10 s on one H100."]}